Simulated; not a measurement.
{"formula": "CrSi2", "space_group": "P6_222", "property": "phonon spectrum", "method": {"name": "harmonic phonons by finite displacements in r²SCAN", "program": "The DFT code for the forces and phonopy 4.13 for the interpolation, with our own scripts for the force constants and sums", "known_error": "In our tests of r²SCAN on insulators without moments, the highest optical frequency at Γ, without any longitudinal shift, was typically 1.3% from the measured one (91 crystals) and the entropy at 298 K 1.2% (62), with nine in ten within about 6 and 4%, but one soft polar mode was 30% too low."}, "notes": ["The force constants are from frozen waves at 8 distinct wavevectors, on a superlattice that is at least 12 Å across.", "The LO–TO splitting is from Born charges and ε∞ found by perturbation theory with r²SCAN.", "The optical frequencies at Γ are without the shift of the longitudinal modes.", "The sums over the modes are given whether or not the crystal survives to each temperature, and leave out anharmonicity and thermal expansion.", "An instability between the calculated wavevectors could be missed, as could a weak one to a uniform strain.", "The Debye temperature is that of a Debye spectrum with the same mean frequency, and can lie far from the usual one, which rests on the sound waves.", "The dispersion's lines are in the reciprocal axes of the conventional cell, and run from Γ up to the wave that doubles the primitive cell. A point with * is interpolated, which is least sure for the lowest branches, and can make a real mode imaginary. At ζ = 0 the longitudinal modes have their shift for that direction.", "The remaining notes are on the crystal's structure and ground state.", "A real form can lie above another if it is made at high pressure or temperature. DFT can also misrank two forms, as r²SCAN puts rutile above anatase, and hcp Co above bcc.", "r²SCAN puts the magnetic metals Cr, Fe and Co too low in energy beside many of their compounds, so one that has been made can seem unstable, most of all where that element is among its competing phases.", "In an intermetallic compound, boride, carbide or silicide of a transition metal, the gap in r²SCAN can be too wide as well as too narrow."], "caution": "The crystal's structure or ground state is in some doubt; see the notes after the results.", "values": {"has_imaginary_modes": false, "highest_frequency_cm-1": 528, "optical_frequencies_at_gamma_cm-1": [209, 246, 246, 271, 273, 273, 317, 321, 323, 323, 340, 347, 347, 378, 378, 381, 381, 410, 427, 427, 436, 440, 492, 492], "highest_longitudinal_frequency_at_gamma_cm-1": 512, "frequencies_at_zone_boundary_cm-1": {"A": [131, 141, 141, 166, 199, 229, 229, 271, 271, 309, 336, 336, 344, 344, 349, 370, 381, 381, 384, 397, 397, 429, 430, 430, 496, 496, 513], "M": [190, 213, 233, 236, 238, 256, 261, 296, 301, 306, 309, 311, 319, 320, 336, 336, 346, 351, 362, 396, 404, 427, 427, 446, 447, 493, 507], "L": [206, 215, 228, 236, 243, 255, 257, 269, 292, 294, 296, 301, 320, 337, 344, 345, 348, 369, 377, 400, 402, 436, 443, 452, 460, 468, 475]}, "dispersion_cm-1": {"(ζ, 0, 0)": {"ζ = 0": [0, 0, 0, 209, 246, 248, 271, 273, 290, 317, 321, 323, 331, 340, 347, 347, 378, 381, 381, 410, 427, 427, 436, 440, 485, 492, 492], "ζ = 1/4*": [120, 128, 189, 228, 257, 268, 270, 282, 298, 300, 307, 318, 322, 331, 336, 339, 359, 372, 379, 402, 422, 424, 431, 446, 456, 495, 499], "ζ = 1/2": [190, 213, 233, 236, 238, 256, 261, 296, 301, 306, 309, 311, 319, 320, 336, 336, 346, 351, 362, 396, 404, 427, 427, 446, 447, 493, 507]}, "(ζ, ζ, 0)": {"ζ = 0": [0, 0, 0, 209, 246, 248, 271, 273, 290, 317, 321, 323, 331, 340, 347, 347, 378, 381, 381, 410, 427, 427, 436, 440, 485, 492, 492], "ζ = 1/3": [185, 230, 230, 232, 252, 258, 258, 283, 299, 299, 306, 306, 325, 325, 331, 341, 341, 371, 373, 373, 390, 410, 422, 422, 481, 481, 528], "ζ = 1/2": [190, 213, 233, 236, 238, 256, 261, 296, 301, 306, 309, 311, 319, 320, 336, 336, 346, 351, 362, 396, 404, 427, 427, 446, 447, 493, 507]}, "(0, 0, ζ)": {"ζ = 0": [0, 0, 0, 209, 246, 246, 271, 273, 273, 321, 323, 323, 340, 347, 347, 364, 378, 378, 381, 381, 427, 427, 436, 440, 492, 492, 512], "ζ = 1/4*": [75, 75, 120, 190, 211, 220, 265, 272, 311, 313, 318, 328, 341, 344, 345, 371, 373, 376, 382, 384, 424, 425, 435, 436, 484, 507, 508], "ζ = 1/2": [131, 141, 141, 166, 199, 229, 229, 271, 271, 309, 336, 336, 344, 344, 349, 370, 381, 381, 384, 397, 397, 429, 430, 430, 496, 496, 513]}}, "density_of_states": {"bin_width_cm-1": 40, "percent_of_modes": [0, 0, 1, 2, 4, 9, 12, 16, 18, 12, 12, 8, 6, 0]}, "mean_frequency_cm-1": 334, "mean_frequency_by_element_cm-1": {"Cr": 307, "Si": 347}, "debye_temperature_of_the_mean_frequency_K": 641, "widest_gap_cm-1": 0, "zero_point_energy_meV_per_atom": 62.1, "vibrational_free_energy_meV_per_atom": {"50 K": 62, "100 K": 62, "200 K": 56, "298 K": 42, "600 K": -37, "1000 K": -198}, "vibrational_entropy_J_per_K_mol_atoms": {"50 K": 0.2, "100 K": 2.1, "200 K": 9.6, "298 K": 16.8, "600 K": 32.3, "1000 K": 44.5}, "isochoric_heat_capacity_J_per_K_mol_atoms": {"50 K": 0.8, "100 K": 5.9, "200 K": 15.7, "298 K": 20.0, "600 K": 23.6, "1000 K": 24.4}, "isochoric_specific_heat_at_298_K_J_per_g_K": 0.555, "mean_on_site_force_constant_N_per_m": {"Cr": 306, "Si": 215}, "rms_displacement_along_one_axis_at_298_K_Å": {"Cr": 0.048, "Si": 0.059}, "rms_displacement_along_one_axis_at_0_K_Å": {"Cr": 0.034, "Si": 0.044}, "rms_displacement_by_axis_at_298_K_Å": {"Cr": {"c": 0.048, "perpendicular to c": 0.047}, "Si": {"c": 0.058, "perpendicular to c": 0.059}}}, "measured": ["The measured highest Raman-active phonon that isn't an LO mode is 456 cm⁻¹, the highest Raman-active mode, at 295 K, by Raman spectroscopy, on a single crystal (Kusuno et al., arXiv:2602.17362, 2026).", "A measured frequency includes anharmonicity, which a harmonic one leaves out, and a mode that the measurement doesn't see can lie higher.", "Measured: Debye temperature 793 K (single crystal, from elastic constants, from the single-crystal elastic constants of Nakamura).", "Measured: heat capacity 58.8 J/(mol K) (298 K).", "Measured: heat capacity 20.123 J/(K·mol of atoms) (300 K, bulk sample).", "Measured: heat capacity 63.58 J/(mol K) (298.15 K).", "Measured: highest zone-centre phonon 456 cm⁻¹ (single crystal, 295 K, circularly polarised Raman).", "Measured: standard entropy 13.96 cal/(mol K) (298 K)."], "structure": {"cell": {"a": 4.365, "c": 6.314}, "sites": [["Cr", "3c", 0.5, 0, 0], ["Si", "6i", 0.1662, 0.3324, 0]], "relaxed_in": "r²SCAN", "starting_structure": "a measured one from the Crystallography Open Database"}, "ground_state": {"method": "r²SCAN", "program": "dft", "energy_above_hull_meV_per_atom": 21, "magnetic_order": "none"}, "notes_on_the_results": {"notes": ["The zone's boundary is listed only where a wave doubles the cell. The softest mode there has 64% of its kinetic energy on Si and 36% on Cr, and moves the atoms mostly perpendicular to c. Si moves furthest.", "The spectrum has no gap wider than 6 cm⁻¹.", "The remaining notes are on the crystal's structure and ground state.", "The crystal lies 21 meV per atom above another structure of this formula, one from the Materials Project in space group I4/mmm."]}, "run_times": {"this_property": ["r²SCAN single point (9 atoms, 864 k-points): 33 s on 4 vCPUs (Intel Xeon).", "r²SCAN single point, 48 runs: from 19 s (9 atoms, 864 k-points) to 5.5 min (54 atoms, 144 k-points) on 16 vCPUs, summing to 96 min.", "r²SCAN DFPT permittivity and Born charges with their ground state (9 atoms, 486 k-points, further k-points of its own for the field's response): 17 s on 16 vCPUs (Intel Xeon).", "phonopy, phonon spectrum and thermal properties from given force constants (9 atoms): 2 s on 4 vCPUs (AMD EPYC).", "phonopy, phonon density of states from given force constants (9 atoms): 2 s on 4 vCPUs (AMD EPYC).", "phonopy, phonon dispersion from given force constants (9 atoms): 2 s on 4 vCPUs (AMD EPYC).", "Together these used 26 vCPU-hours."]}}